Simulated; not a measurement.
{"material": "amorphous Sn₅₄Zn₃₅In₁₁ oxide", "family": "amorphous oxide semiconductors", "design": {"base": "Sn", "second": "Zn", "second_percent": 35, "third": "In", "third_percent": 11, "fourth": null, "fourth_percent": 0}, "nominal_atomic_percent": {"In": 4.24, "O": 61.46, "Sn": 20.81, "Zn": 13.49}, "method": "One cell of this glass, which learned potentials quenched from the melt and DFT then relaxed. One cell's values scatter about the glass's. Springs kept the hot anions from pairing. So fast a quench leaves more disorder than a real glass has, and the composition may really crystallise or unmix. VASP then calculated the cells in r²SCAN+rVV10 at one k-point, without spin. A cell counts as relaxed if no force is over 0.15 eV/Å. A learned potential proposes how the ions follow a strain or a field, and directions in which it slides are pinned. That can leave one cell's modulus a fifth too high. The moduli are Voigt's averages, an upper bound. Neighbours are counted within 1.32 times the cation's usual distance to its three nearest anions, and their means are over the cations. The mean bond length averages each kind of bond's median. The formation energy is from the elements' crystals and molecules, whose runs had their own cutoff and k-meshes, with no correction. The electrons' responses are plain r²SCAN's. The spectrum is of independent electrons on a finer mesh, with the empty bands raised by HSE06's shift. Tauc's line is fitted where α is 30,000 to 200,000 per cm, and no gap is given where it ends well below the cells' lowest transitions. The index is at 633 nm, from ε∞ in a finite field, with that spectrum's dispersion.", "check_against_measurements": {"summary": "Against measurements on dense films and bulk glasses of oxides and oxynitrides, this method's mean error, and its root-mean-square error in a change, were: density 1% low and 5% (45 cases); Young's modulus 18% low and 21% (29 cases); index 1% high and 3% (34 cases); dielectric constant κ 3% low and 37% (76 cases); Tauc gap 13% low and 23% (31 cases, and 1 with no value). Over amorphous materials of all sorts, they were 1% high and 2% for 50 bond lengths, and 1% high and 13% for 53 coordination numbers. No formation energy or thermal conductivity was compared.", "properties": {"density": {"bar": "met", "least_change_taken_as_resolved": "12%"}, "Young's modulus": {"bar": "missed, with an error in a change of 21% (23% among films), against a bar of 11% and 64% for predicting no change", "least_change_taken_as_resolved": "26%"}, "refractive index": {"bar": "missed, with an error in a change of 4.1% among films, against a bar of 3.5% and 19% for predicting no change", "least_change_taken_as_resolved": "7%"}, "dielectric constant κ": {"bar": "missed, with an error in a change of 37% (45% among films), against a bar of 15% and 90% for predicting no change", "least_change_taken_as_resolved": "57%"}, "mean bond length": {"bar": "missed, with an error in a change of 2.7% among films, against a bar of 2% and 22% for predicting no change", "least_change_taken_as_resolved": "4%"}, "mean coordination number": {"bar": "missed, with an error in a change of 13% (15% among films), against a bar of 10% and 69% for predicting no change", "least_change_taken_as_resolved": "17%"}}}, "atoms_in_the_cell": {"In": 4, "O": 59, "Sn": 20, "Zn": 13}, "density_g_per_cm3": 6.507, "youngs_modulus_gpa": 117.704, "mean_coordination": 5.432, "mean_bond_length_angstrom": 2.059, "formation_energy_ev_per_atom": -1.711, "bulk_modulus_gpa": 116.479, "shear_modulus_gpa": 44.197, "failures": [], "structure_from_the_learned_potential": {"cubic_cell_side_angstrom": 10.603, "positions_angstrom": {"In": [[4.044, 9.423, 2.264], [1.089, 7.842, 2.819], [6.598, 5.705, 9.714], [9.797, 1.596, 5.272]], "O": [[9.859, 6.151, 6.2], [7.2, 6.291, 1.098], [4.487, 5.7, 9.327], [2.708, 10.06, 0.714], [5.779, 8.838, 3.466], [1.727, 4.714, 0.048], [9.66, 4.963, 0.409], [2.738, 4.089, 3.148], [9.858, 0.211, 3.722], [4.216, 2.457, 1.2], [1.57, 1.772, 0.385], [6.892, 3.473, 9.346], [0.138, 10.377, 9.112], [9.492, 2.16, 9.787], [7.828, 5.387, 3.445], [1.862, 8.741, 6.645], [5.119, 6.076, 3.866], [5.343, 8.336, 0.82], [7.886, 9.124, 0.263], [3.422, 1.602, 5.425], [2.024, 9.75, 3.325], [6.878, 7.655, 8.648], [1.777, 1.711, 3.546], [5.894, 1.488, 6.497], [5.311, 0.376, 10.525], [9.073, 9.109, 6.753], [7.719, 4.417, 6.366], [0.037, 7.255, 1.102], [4.52, 5.412, 1.24], [10.416, 10.077, 1.048], [8.865, 1.969, 7.111], [8.207, 2.809, 4.336], [4.366, 8.665, 9.155], [5.476, 3.379, 3.793], [8.281, 5.531, 8.567], [8.601, 8.031, 2.905], [7.542, 10.525, 5.115], [0.75, 0.498, 6.24], [4.756, 3.891, 6.667], [6.941, 3.543, 1.476], [10.389, 5.402, 3.356], [2.989, 7.545, 1.826], [3.165, 0.43, 8.305], [0.051, 8.231, 4.624], [1.961, 7.504, 9.777], [0.103, 3.551, 5.332], [10.182, 7.491, 8.597], [4.591, 7.126, 6.649], [10.292, 2.61, 2.059], [7.457, 0.109, 8.869], [4.364, 2.626, 9.368], [4.211, 9.547, 5.59], [4.643, 0.618, 3.173], [1.997, 5.732, 7.132], [7.45, 7.539, 5.586], [2.086, 2.746, 7.825], [2.241, 6.815, 4.263], [7.742, 1.158, 1.021], [10.565, 4.276, 8.7]], "Sn": [[9.093, 6.21, 1.966], [0.414, 6.149, 9.845], [0.256, 3.289, 0.149], [8.974, 0.163, 10.314], [8.657, 3.53, 8.353], [9.099, 4.775, 4.881], [6.093, 5.021, 2.472], [3.96, 2.139, 7.342], [8.466, 7.231, 7.447], [6.174, 2.198, 0.177], [5.505, 7.629, 5.03], [2.362, 10.46, 5.218], [0.693, 0.702, 2.276], [6.223, 9.279, 9.716], [1.141, 6.988, 5.862], [6.37, 3.208, 5.568], [3.815, 7.224, 10.56], [3.376, 1.031, 10.298], [8.809, 9.027, 4.646], [3.736, 2.384, 3.284]], "Zn": [[0.197, 9.244, 7.564], [7.023, 8.394, 1.885], [3.946, 5.505, 7.374], [5.637, 0.094, 4.755], [8.292, 2.381, 2.42], [1.143, 1.128, 8.129], [3.355, 5.88, 2.984], [7.635, 0.381, 7.018], [0.907, 3.724, 3.418], [3.71, 8.745, 7.402], [3.61, 4.113, 0.014], [1.141, 9.185, 10.424], [1.038, 4.07, 7.019]]}}, "structure_relaxed_by_dft": {"cubic_cell_side_angstrom": 10.57, "positions_angstrom": {"In": [[4.034, 9.388, 2.26], [1.075, 7.794, 2.825], [6.567, 5.682, 9.685], [9.756, 1.586, 5.246]], "O": [[9.819, 6.139, 6.176], [7.18, 6.276, 1.086], [4.466, 5.667, 9.291], [2.664, 10.031, 0.74], [5.779, 8.82, 3.456], [1.725, 4.701, 0.046], [9.621, 4.947, 0.395], [2.73, 4.082, 3.155], [9.835, 0.207, 3.699], [4.189, 2.444, 1.197], [1.556, 1.76, 0.355], [6.86, 3.45, 9.302], [0.125, 10.351, 9.089], [9.438, 2.153, 9.765], [7.817, 5.374, 3.423], [1.864, 8.731, 6.634], [5.117, 6.071, 3.859], [5.324, 8.294, 0.83], [7.885, 9.061, 0.243], [3.406, 1.598, 5.409], [2.023, 9.704, 3.327], [6.834, 7.639, 8.602], [1.778, 1.696, 3.528], [5.879, 1.474, 6.48], [5.279, 0.35, 10.524], [9.018, 9.11, 6.74], [7.7, 4.41, 6.352], [0.051, 7.238, 1.066], [4.507, 5.398, 1.228], [10.362, 10.03, 1.052], [8.842, 1.953, 7.09], [8.176, 2.807, 4.322], [4.336, 8.646, 9.153], [5.456, 3.378, 3.78], [8.26, 5.524, 8.548], [8.609, 8.005, 2.886], [7.542, 10.524, 5.081], [0.743, 0.509, 6.229], [4.745, 3.88, 6.636], [6.914, 3.527, 1.462], [10.38, 5.42, 3.336], [2.966, 7.513, 1.826], [3.155, 0.408, 8.265], [0.061, 8.224, 4.635], [1.963, 7.468, 9.719], [0.102, 3.541, 5.302], [10.155, 7.48, 8.543], [4.576, 7.106, 6.649], [10.264, 2.602, 2.049], [7.395, 0.133, 8.856], [4.369, 2.595, 9.332], [4.214, 9.51, 5.57], [4.634, 0.616, 3.159], [1.976, 5.718, 7.15], [7.424, 7.513, 5.561], [2.101, 2.752, 7.818], [2.258, 6.809, 4.29], [7.7, 1.125, 1.033], [10.535, 4.248, 8.66]], "Sn": [[9.073, 6.197, 1.936], [0.419, 6.125, 9.781], [0.25, 3.28, 0.139], [8.942, 0.159, 10.279], [8.622, 3.523, 8.318], [9.076, 4.77, 4.856], [6.078, 5.012, 2.46], [3.962, 2.123, 7.317], [8.428, 7.217, 7.418], [6.149, 2.178, 0.171], [5.471, 7.627, 5.027], [2.354, 10.417, 5.211], [0.707, 0.682, 2.253], [6.198, 9.24, 9.7], [1.136, 6.977, 5.875], [6.356, 3.195, 5.548], [3.795, 7.183, 10.537], [3.357, 1.007, 10.26], [8.785, 9.009, 4.62], [3.726, 2.378, 3.274]], "Zn": [[0.187, 9.252, 7.521], [7.012, 8.374, 1.883], [3.926, 5.481, 7.351], [5.643, 0.102, 4.726], [8.262, 2.365, 2.412], [1.127, 1.144, 8.112], [3.347, 5.864, 2.991], [7.625, 0.349, 7.003], [0.901, 3.711, 3.391], [3.695, 8.734, 7.404], [3.598, 4.093, 0.0], [1.115, 9.125, 10.392], [1.042, 4.045, 6.973]]}}, "run_times": ["melt and quench on the learned potential PET-MAD-S 1.6 (with VASP's single points, to correct its pressure), 6 runs (96 to 101 atoms): 3,231 to 5,861 s each on 16 vCPUs (AMD EPYC).", "r²SCAN+rVV10 relaxation in VASP, 6 runs (96 to 101 atoms): 934 to 2,515 s each on 16 vCPUs (AMD EPYC, Intel Xeon).", "r²SCAN response to a field in VASP, 4 runs (99 to 101 atoms): 1,846 to 3,707 s each on 16 vCPUs (AMD EPYC, Intel Xeon).", "r²SCAN+rVV10 force constants in VASP, 4 runs (99 to 101 atoms): 1,514 to 2,291 s each on 16 vCPUs (AMD EPYC).", "r²SCAN+rVV10 elastic constants in VASP, 6 runs (96 to 101 atoms): 2,369 to 4,181 s each on 16 vCPUs (AMD EPYC, Intel Xeon).", "HSE06 levels in VASP, 4 runs (99 to 101 atoms): 239 to 404 s each on 16 vCPUs (AMD EPYC).", "r²SCAN optical spectrum in VASP, 4 runs (99 to 101 atoms): 1,108 to 2,418 s each on 16 vCPUs (AMD EPYC, Intel Xeon)."]}